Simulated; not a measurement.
{"fragment": "AlHCp", "formula": "AlC5H6", "abbreviations": {"Cp": "cyclopentadienyl, C5H5"}, "face": "θ-CuAl₂(101)", "about": "Part of a network of reactions for the thermal atomic layer deposition of CuAl2 on itself. The slab was cut from the crystal at rev-vdW-DF2's lattice (a = 6.044, c = 4.870 Å), and is 6.3 Å thick, with its lowest 42% of atoms held and Al and Cu outermost. In rev-vdW-DF2 its surface energy is 20% above that of the lowest face that was tried, (001), at chemical potentials midway between those of the film's equilibria with its two neighbouring solids. In rev-vdW-DF2's tests of this slab with Cl, CO and an adatom, a finer k-mesh than the energies' moved an energy of adsorption by up to 0.03 eV (2.5%), a wider cell (where the site was the same) by 0.01 eV (1.1%), and more held layers by 0.11 eV (10.4%), where the percentages are of those energies' mean size. By rev-vdW-DF2's static energies this ending would take up more Al even at the film's Al-poor limit, so a lone fragment here binds to a face that would probably be partly covered. The film is taken to be this form of the crystal, though it may grow in another, or be amorphous.", "method": "Plane-wave PAW DFT. rev-vdW-DF2 made the structures and vibrations, from starts that learned potentials proposed, and r²SCAN+rVV10, optB88-vdW and RPBE are single points on those structures. optB88-vdW is close kin to rev-vdW-DF2, so their agreement shows little, and RPBE has no dispersion, so it binds large fragments too weakly. A star marks what is adsorbed. Each fragment is alone in its cell on a clean face, where a film that grows is crowded and rough. Energies are electronic, with no zero-point energy unless they say so. The slab is Al48Cu24, with its lowest 30 atoms held, in a cell of 1.41 nm² by 22.5 Å, with a dipole correction. Its k-mesh is 2×2 shifted for structures and 3×3 shifted for energies, which are extrapolated from a Gaussian smearing of 0.2 eV. Each energy had a search for lower electronic states. rev-vdW-DF2's also tested for a magnet, and the other methods have spin only where it found one. Free molecules and solids were relaxed in rev-vdW-DF2 too, in cells and meshes of their own, and each method has one cutoff for them and the slab. Atoms count as bonded within 1.22 times the sum of their covalent radii plus 0.1 Å, and hollows of different stacking aren't told apart. Wavenumbers are with the slab held still, so by the reduced mass the stretch of a bond to one of its atoms is too low, by up to about half where that atom is much the lighter.", "search": "The learned potential PET-MAD relaxed 112 starts, which were made by docking it at random sites. It then tried 96 changes to the lowest. Another learned potential relaxed 144 more starts. DFT relaxed 5 of the proposed structures.", "known_errors": ["Against 9 binding energies of H, O and small molecules on Ru, Rh and Ir, derived from measurements, the mean absolute error was 0.33 eV (29% of the mean size) in rev-vdW-DF2, 0.49 (43%) in r²SCAN+rVV10, 0.33 (29%) in optB88-vdW and 0.29 (25%) in RPBE. In rev-vdW-DF2, all of them were too strong. RPBE's error is mostly that of NH₃ and two alkanes, which it binds too weakly or not at all. In rev-vdW-DF2, 7 differences between them of over 0.2 eV (0.61 on average) were 25% off, and 100% had the right sign. So rev-vdW-DF2 missed our pass mark (0.2 eV and 25%, with differences under 50% off and 85% right in sign). Trends between faces are barely tested. No measured case had a halogen, a precursor or a large ligand, or was on Mo or a compound.", "In all 26 whole reactions that were checked against tabulated enthalpies (of metal halides, carbonyls and RuO₄), all four methods put the way from the gaseous precursor to the film too far uphill, by a mean 1.6 to 1.9 eV a molecule (47% to 57% of the mean size). Their spread doesn't show this error, and how it's shared among the steps is unknown.", "A random 75 early fragments were searched again, about three times as hard and from another seed. In rev-vdW-DF2 that found a state over 0.1 eV lower (3% of a mean formation energy) in 6 of them, by at most 0.8 eV. The larger ones among them had had about 50 to 65 starts on PET-MAD, where later ones have 112."], "first_starts_that_became_something_else_on_PET-MAD": {"Al(Cp)* + H*": 30, "Al* + (Cp)* + H*": 1}, "formation_energy_eV": {"reaction": "Al(solid) + 5 CH4(g) → AlH(Cp)* + 7 H2(g)", "rev-vdW-DF2": 5.02, "r²SCAN+rVV10": 5.62, "optB88-vdW": 4.91, "RPBE": 6.19, "range": "1.28 eV, 24% of their mean size (0.71 eV without RPBE)", "signs": "agree"}, "in_rev-vdW-DF2": {"bonded": "Al to 1 Al and 1 Cu; H to 1 Al", "bonds_to_the_slab_Å": {"Al1–Cu(s)": [2.42], "Al1–Al(s)": [2.81], "H12–Al(s)": [1.76]}, "own_bonds_Å": {"Al1–C2": 2.27, "Al1–C4": 2.23, "C2–C4": 1.43, "Al1–C6": 2.25, "C4–C6": 1.43, "Al1–C8": 2.33, "C6–C8": 1.43, "Al1–C10": 2.35, "C2–C10": 1.43, "C8–C10": 1.41, "Al1–H12": 1.75}, "bader_charge_e": 0.07, "bader_charges_e": {"Al1": 1.63, "C2": -0.23, "C4": -0.21, "C6": -0.24, "C8": -0.18, "C10": -0.17}, "work_function_eV": {"clean": 4.6, "with_it": 4.1}, "d_band_centre_of_the_bonded_atoms_when_clean_eV": -3.3, "largest_move_of_a_slab_atom_Å": 0.35, "wavenumbers_cm-1": "36 45 49 108 113 155 217 229 405 423 592 594 702 784 791 812 837 840 881 883 1000 1007 1051 1054 1116 1246 1339 1340 1413 1417 1451 3129 3131 3142 3145 3154", "structure_Å": "Al1 0.00 0.00 1.64; C2 0.95 -1.03 3.42; H3 1.49 -1.97 3.29; C4 -0.45 -0.89 3.64; H5 -1.17 -1.70 3.69; C6 -0.74 0.51 3.70; H7 -1.72 0.95 3.83; C8 0.49 1.22 3.57; H9 0.60 2.30 3.54; C10 1.53 0.27 3.40; H11 2.58 0.50 3.20; H12 -1.51 -0.75 1.14; Cu(s) 1.48 0.10 -0.28; Al(s) 0.10 2.23 -0.07; Al(s) -2.67 -1.41 -0.01"}, "doubts": ["Some of these results are doubtful; see the notes after them."], "notes_on_the_results": {"doubts": ["In DFT 2 of its 5 starts didn't stay whole, and the lowest of those became Al(Cp)* + H*, so this minimum may be a high and short-lived one, whose energy is no guide to how strongly the face binds it."]}, "run_times": ["a search for a fragment's poses with the learned potential PET-MAD (84 atoms): 837 s on 16 vCPUs (Intel Xeon).", "relaxations with a learned potential, and not DFT (84 atoms): 29 s on one shared H100.", "rev-vdW-DF2 relaxation of a slab, 6 runs (72 to 84 atoms): 53 to 591 s each on 16 vCPUs (AMD EPYC, Intel Xeon).", "rev-vdW-DF2 single point on a slab, with a search for lower electronic states, 3 runs (72 to 84 atoms): 18 to 276 s each on 16 vCPUs (AMD EPYC, Intel Xeon).", "r²SCAN+rVV10 single point on a slab, with a search for lower electronic states, 2 runs (72 to 84 atoms): 151 to 152 s each on 16 vCPUs (AMD EPYC, Intel Xeon).", "optB88-vdW single point on a slab, with a search for lower electronic states, 2 runs (72 to 84 atoms): 28 to 132 s each on 16 vCPUs (AMD EPYC, Intel Xeon).", "RPBE single point on a slab, with a search for lower electronic states, 2 runs (72 to 84 atoms): 21 to 54 s each on 16 vCPUs (AMD EPYC, Intel Xeon).", "rev-vdW-DF2 force constants of an adsorbate by finite differences in the DFT code, 2 runs (84 atoms): 561 to 721 s each on 16 vCPUs (Intel Xeon)."]}